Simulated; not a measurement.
{"film": "amorphous Sn–Zn oxide (Sn:Zn = 2:1)", "defect": "one added H", "series": "Added H atoms in amorphous Sn–Zn oxide (Sn:Zn = 2:1), from site to site", "method": "Plane-wave PAW DFT in our DFT code, at the one k-point (¼, ¼, ¼) and at the film's own fixed lattice. r²SCAN found the structures, with the middle of a smooth cutoff at 330 eV in the searches and then at 540 eV. HSE06, DD-PBE0 and HISS are single points at those structures, at 510 eV. DD-PBE0 has 1/ε∞ = 0.261 of exact exchange, by the film's calculated ε∞, and HISS is a double range-separated hybrid. An even number of electrons was relaxed without spin, and then tested for a lower magnetic state in r²SCAN, but in the hybrids only at saddles with a narrow gap. \"HSE06, relaxed\" is no single point, but has each structure converged again in HSE06. At each charge DFT relaxed starting structures about the site, and for a full shell that stayed there a learned potential proposed more. The lowest form at the site was taken, which needn't be the lowest in the cell. Where hops were searched, it then settled, step by step, into any lower minimum that it reaches with its electrons kept, either over less than 0.2 eV or, if that minimum is no hop away, by a way no higher than its lowest hop. Values are for the settled form unless they say otherwise. H was searched throughout one sphere, of radius 3.5 Å about an O, so its forms lie at different places. At +1 it's a hydroxyl. At −1 it was searched as H⁻ on metal, and separately as a hydroxyl beside two electrons that metals trap within 4.2 Å of the H, and a level takes the lower of those in each method unless it says otherwise. That second search mostly began by drawing two metals together as the O between them made way, or by making room for a lone pair on any Sn, Sb or Ge. It had no learned potential, hops or settling, so how fast its form arises is unknown, and charge 0 wasn't started from it. A hop moves an O or H by over 1.5 Å to another site, or changes what an H is bonded to. It keeps any trapped electrons at every minimum and saddle on its way, and in r²SCAN has a barrier back of at least 0.15 eV. Its barrier is r²SCAN's highest saddle over the start, with no zero-point energy or correction for images. Where it has several, those within 0.1 eV of that one were tested too, and some lower ones, as where its prefactor is large. Its rate adds the waiting time over any of them that lengthens the wait by a quarter or more in some method. An untested one may still be the slowest. A rate is along that one way, and counts no time in any minimum but the start. A hop's end may fall further. A single hop may be undone, so these aren't the activation energies of diffusion. Climbing-image nudged elastic bands (NEBs) ran towards the likeliest neighbouring minima. A saddle was sought at each hump, and any that converged was relaxed down both sides, until saddles, or NEBs with no hump, joined the two ends, or a few rounds had run. The lowest hops found are given, with each sort of end in turn. Rates are from harmonic transition-state theory with quantum modes and no thermal expansion, times Skodje and Truhlar's tunnelling factor for a parabolic barrier. A prefactor is one saddle's rate divided by exp(−barrier/kT), so it includes the zero-point energy, which the barrier leaves out. Every method's rate has r²SCAN's prefactor, in which any other mode within 15 cm⁻¹ of zero counts as 15. The modes are the whole cell's, at the lower cutoff. Structures and charges are r²SCAN's. A metal counts as bonded to O and to H within 2.6 and 2.35 Å for Sn and 2.5 and 2.25 Å for Zn. A bond to O is broken or made if it passes that by 0.15 Å on both sides. Coordinates are in Å from the O, the vacant site, the H or the middle of two H.", "film's_making": "The film is modelled by 6 cubic and periodic cells of 152 atoms, with no surface and no hydrogen of their own. They're fully oxidised (Sn at +4, Zn at +2), so no cation dopes them, and they have no carriers. A learned potential cooled each from a melt, at 30 K/ps from 1,900 to 700 K, at no pressure. Its cations began mixed at random, and cells so small can't show whether they would separate. r²SCAN relaxed the cells to zero pressure, though a cube keeps a shear stress, mostly of 1 to 2 GPa, and aged them: it put a vacancy (neutral, and +2) or a proton at each O, or a hydride beside each metal atom, relaxed, undid that and relaxed again, and kept forms that were over 0.04 eV lower with no O–O or metal–metal bond. A wider search can still find lower ones. A sputtered or ALD film isn't made so, and its structure may differ.", "known_errors": "A random sample of defects was repeated, across some tens of amorphous oxides of In or Sn with various other cations. At the same structures, 55 r²SCAN barriers differed in VASP by 0.04 eV (root mean square; 5% of their mean). Against the RPA at the same structures, 227 barriers differed by 14% of their mean in r²SCAN, 8% in HSE06, 7% in DD-PBE0 and 18% in HISS (root mean squares). On average r²SCAN's were 7% lower, and HISS's 7% higher. The following tests are of the same methods in amorphous In–Ga–Zn oxides, and not in this film. At 34 sites r²SCAN's search was repeated with twice the effort and another seed. Of their 50 lowest barriers, 37 stayed within 0.05 eV. The rest moved by a median of 24%, and three several-fold, mostly as the defect began in another form. At the full cutoff and with opposite finite differences, 12 hops' r²SCAN prefactors moved by 0.08 of a decade (root mean square; 20%), but the harmonic approximation itself wasn't tested. Converged again in cells eight times as large, in r²SCAN at the lower cutoff, 61 barriers moved by 0.10 eV (root mean square; 12% of their mean), and most where the defect rearranges the film widely. Nine more had saddles whose filled level lay over r²SCAN's conduction edge or within 0.3 eV of it, and at least four of those ionised. Even with their electrons kept at the defect, the nine fell by 25% on average (17% in HSE06 at those structures), and two by over 75%. ", "lab_check": "Nothing that this method gives for defects in this film has been checked against measurements. Against six measured amorphous oxides with Sn or Mg, HSE06's gaps were on average 31% too narrow, and HISS's and DD-PBE0's 12 and 15% off (root mean squares). What follows is of the same method in oxides of In, Ga and Zn alone. We found no measurement of single hops in a film, or of H⁻'s, so only H⁺'s long-range diffusion was tested. For H⁺ in crystalline In₂O₃, HSE06's diffusivity at 450 °C was 6 times the measured one, within our bar of 30 times, but its activation energy was 44% (0.21 eV) too high, which misses our bar of 25%. In amorphous InGaZnO₄, HSE06's diffusivity (a geometric mean of eight cells) was off from four measured ones by a factor of 12 (from the logarithms' root mean square), within the bar of 30, being about 12 times too low at 100 °C and 19 times too high at 400. Its activation energy was 54% (0.44 eV) over the slope through those four, which misses the bar of 25%, and the other methods' were 46 to 68% over. The search was widened after the first comparison, in which HSE06 had a factor of 14 and 61%. The four are from one study, by way of a later paper's figure, of films rich in H whose ratio we took to be 1:1:1, and don't lie on one line: deuterium's slope up to 200 °C is 0.89 eV, and H's from 300 °C is 1.29. In crystalline ZnO, where we set no bar as measured slopes disagree, HSE06's diffusivity at 300 °C was about 85 times two measured ones, which traps may lower. Models of films' anneals and transistors' drift that were built on like calculations have missed their tests against measurements.", "cell": {"atoms": "Sn38 Zn19 O95", "side_Å": 12.41, "film's_density_g/cm³": 6.33}, "site": "cell 3, site 117, an O that was chosen at random, apart from its cell's others", "charges": [{"charge": "+1", "start": {"hydrogen_is": "a hydroxyl", "hydrogen": [{"nearest_O_Å": 0.986, "next_O_Å": 1.84, "between_those_O_Å": 2.79, "nearest_O's_metals": "Zn at 1.96 Å (4 O), Sn at 2.06 Å (6 O)", "Bader_charge_e": 0.63}]}, "search": "17 relaxations at neighbouring places, 18 NEBs and 26 saddles", "hops": [{"hop": "the proton moves to another O", "saddles_on_the_way": 2, "H_moves_Å": [3.06], "film's_change": {"furthest_move": "Zn by 0.46 Å", "bonds_broken": "1 Zn–O"}, "saddle": {"its_unstable_mode_moves_most": "H", "hydrogen": [{"nearest_O_Å": 1.229, "next_O_Å": 1.26, "between_those_O_Å": 2.48, "nearest_O's_metals": "Zn at 1.94 Å (3 O), Sn at 2.03 Å (6 O)", "Bader_charge_e": 0.61}], "atoms_within_3.5_Å_of_the_moving_H_xyz": "H 0.00 0.00 0.00; O -0.25 0.14 -1.19; O 0.09 -0.32 1.21; Zn -1.43 -1.39 -0.99; O 1.09 1.95 0.53; O 1.32 -1.94 -0.72; O -1.76 1.79 0.67; Sn 1.39 -0.37 -2.28; Sn 1.71 -1.67 1.29; Sn -2.00 0.14 1.93; O -2.56 -1.16 0.50; Sn -0.42 2.80 -0.48; Sn 1.10 1.21 2.58; O 3.08 -0.26 0.45; O 2.65 1.24 -1.77", "imaginary_wavenumber_cm⁻¹": 1026}, "end": {"hydrogen_is": "a hydroxyl", "hydrogen": [{"nearest_O_Å": 0.991, "next_O_Å": 1.85, "between_those_O_Å": 2.8, "nearest_O's_metals": "Sn at 2.14 Å (6 O), Sn at 2.29 Å (6 O), Sn at 2.35 Å (7 O)", "Bader_charge_e": 0.62}]}, "end_over_the_start_eV": {"r²SCAN": 0.38, "HSE06": 0.39, "DD-PBE0": 0.39, "HISS": 0.39, "HSE06, relaxed": 0.37}, "barrier_eV": {"r²SCAN": 0.62, "HSE06": 0.67, "DD-PBE0": 0.67, "HISS": 0.74, "HSE06, relaxed": 0.67}, "barrier's_range_across_methods": {"eV": 0.12, "percent_of_their_mean": 17}, "zero-point_change_eV": -0.11, "other_saddles_that_slow_it": [{"over_r²SCAN's_highest_eV": {"r²SCAN": -0.08, "HSE06": -0.11, "DD-PBE0": -0.12, "HISS": -0.17}, "imaginary_wavenumber_cm⁻¹": 145, "zero-point_change_eV": -0.02, "prefactor_THz": {"100 °C": 15.0, "250 °C": 15.0, "400 °C": 16.0}}], "rates": {"100 °C": {"prefactor_THz": 890.0, "log10_of_the_rate_per_second": {"r²SCAN": 5.8, "HSE06": 5.5, "DD-PBE0": 5.5, "HISS": 4.9, "HSE06, relaxed": 5.5}, "range_in_decades": 0.9, "H's_rate_over_D's": 1.7}, "250 °C": {"prefactor_THz": 270.0, "log10_of_the_rate_per_second": {"r²SCAN": 7.8, "HSE06": 7.6, "DD-PBE0": 7.6, "HISS": 7.2, "HSE06, relaxed": 7.6}, "range_in_decades": 0.6, "H's_rate_over_D's": 1.6}, "400 °C": {"prefactor_THz": 150.0, "log10_of_the_rate_per_second": {"r²SCAN": 9.0, "HSE06": 8.8, "DD-PBE0": 8.8, "HISS": 8.5, "HSE06, relaxed": 8.8}, "range_in_decades": 0.5, "H's_rate_over_D's": 1.5}}, "notes": ["Its rates, and H's over D's (in r²SCAN), count the other saddle given too, while the barrier and the prefactor beside them are those of r²SCAN's highest alone. A height over it is from single points at both saddles, as the search left them, with spin tested only at a narrow gap. Relaxed HSE06 takes HSE06's."]}, {"hop": "the proton moves to another O", "saddles_on_the_way": 2, "H_moves_Å": [3.34], "film's_change": {"furthest_move": "Sn by 0.35 Å", "bonds_made": "1 Sn–O"}, "saddle": {"its_unstable_mode_moves_most": "H", "hydrogen": [{"nearest_O_Å": 1.178, "next_O_Å": 1.28, "between_those_O_Å": 2.42, "nearest_O's_metals": "Sn at 2.05 Å (6 O), Sn at 2.08 Å (5 O), Sn at 2.48 Å (7 O)", "Bader_charge_e": 0.61}], "atoms_within_3.5_Å_of_the_moving_H_xyz": "H 0.00 0.00 0.00; O 0.45 0.85 0.68; O -0.62 -0.56 -0.98; Sn -1.01 2.03 -0.21; O -0.42 -1.27 1.89; Sn 0.94 -1.19 -2.04; Zn -1.48 -2.16 -0.31; O -2.26 0.94 0.99; O 2.16 0.43 -1.47; Sn 2.50 0.89 0.55; O 0.13 2.12 -1.86; O 0.64 -2.78 -0.31; O 2.52 -1.15 0.77; Sn 0.57 0.19 3.06; Sn 1.20 -2.56 1.68; Sn -2.49 -0.71 2.32", "imaginary_wavenumber_cm⁻¹": 795}, "end": {"hydrogen_is": "a hydroxyl", "hydrogen": [{"nearest_O_Å": 1.009, "next_O_Å": 1.57, "between_those_O_Å": 2.48, "nearest_O's_metals": "Sn at 2.04 Å (6 O), Sn at 2.06 Å (6 O)", "Bader_charge_e": 0.63}]}, "end_over_the_start_eV": {"r²SCAN": 0.5, "HSE06": 0.48, "DD-PBE0": 0.48, "HISS": 0.49, "HSE06, relaxed": 0.46}, "barrier_eV": {"r²SCAN": 0.67, "HSE06": 0.67, "DD-PBE0": 0.67, "HISS": 0.71, "HSE06, relaxed": 0.67}, "barrier's_range_across_methods": {"eV": 0.04, "percent_of_their_mean": 6}, "zero-point_change_eV": -0.1, "rates": {"100 °C": {"prefactor_THz": 73.0, "log10_of_the_rate_per_second": {"r²SCAN": 4.7, "HSE06": 4.8, "DD-PBE0": 4.8, "HISS": 4.3, "HSE06, relaxed": 4.8}, "range_in_decades": 0.5, "H's_rate_over_D's": 3.7}, "250 °C": {"prefactor_THz": 27.0, "log10_of_the_rate_per_second": {"r²SCAN": 6.9, "HSE06": 7.0, "DD-PBE0": 6.9, "HISS": 6.6, "HSE06, relaxed": 7.0}, "range_in_decades": 0.4, "H's_rate_over_D's": 2.6}, "400 °C": {"prefactor_THz": 16.0, "log10_of_the_rate_per_second": {"r²SCAN": 8.2, "HSE06": 8.2, "DD-PBE0": 8.2, "HISS": 7.9, "HSE06, relaxed": 8.2}, "range_in_decades": 0.3, "H's_rate_over_D's": 2.1}}}, {"hop": "the proton moves to another O", "saddles_on_the_way": 1, "H_moves_Å": [2.59], "film's_change": {"furthest_move": "Zn by 0.48 Å", "bonds_broken": "1 Zn–O", "bonds_made": "1 Sn–O"}, "saddle": {"its_unstable_mode_moves_most": "H", "hydrogen": [{"nearest_O_Å": 1.21, "next_O_Å": 1.25, "between_those_O_Å": 2.46, "nearest_O's_metals": "Zn at 2.04 Å (4 O), Sn at 2.10 Å (5 O), Sn at 2.31 Å (6 O)", "Bader_charge_e": 0.61}], "atoms_within_3.5_Å_of_the_moving_H_xyz": "H 0.00 0.00 0.00; O -0.52 0.69 0.85; O 0.56 -0.63 -0.93; Zn -0.08 -2.25 -0.17; Sn 0.76 2.19 0.12; O 2.15 1.14 1.11; O 1.18 -1.16 2.14; O -1.39 -2.08 1.19; Sn -0.85 -0.76 2.61; Zn -2.23 1.73 0.46; Sn 2.40 -1.08 -1.65; O -1.11 2.97 -0.52; O 1.79 2.19 -1.59; O -0.69 1.24 -2.97; O -3.39 0.28 -0.12; O 2.21 -2.63 -0.06", "imaginary_wavenumber_cm⁻¹": 969}, "end": {"hydrogen_is": "a hydroxyl", "hydrogen": [{"nearest_O_Å": 0.977, "next_O_Å": 2.16, "between_those_O_Å": 2.79, "nearest_O's_metals": "Zn at 2.13 Å (4 O), Sn at 2.17 Å (6 O), Sn at 2.30 Å (6 O)", "Bader_charge_e": 0.59}]}, "end_over_the_start_eV": {"r²SCAN": 0.62, "HSE06": 0.62, "DD-PBE0": 0.61, "HISS": 0.59, "HSE06, relaxed": 0.59}, "barrier_eV": {"r²SCAN": 0.87, "HSE06": 0.91, "DD-PBE0": 0.92, "HISS": 0.98, "HSE06, relaxed": 0.9}, "barrier's_range_across_methods": {"eV": 0.11, "percent_of_their_mean": 12}, "zero-point_change_eV": -0.13, "rates": {"100 °C": {"prefactor_THz": 1000.0, "log10_of_the_rate_per_second": {"r²SCAN": 3.2, "HSE06": 2.8, "DD-PBE0": 2.7, "HISS": 1.8, "HSE06, relaxed": 2.9}, "range_in_decades": 1.4, "H's_rate_over_D's": 4.8}, "250 °C": {"prefactor_THz": 290.0, "log10_of_the_rate_per_second": {"r²SCAN": 6.0, "HSE06": 5.7, "DD-PBE0": 5.7, "HISS": 5.0, "HSE06, relaxed": 5.8}, "range_in_decades": 1.0, "H's_rate_over_D's": 3.0}, "400 °C": {"prefactor_THz": 160.0, "log10_of_the_rate_per_second": {"r²SCAN": 7.6, "HSE06": 7.4, "DD-PBE0": 7.3, "HISS": 6.9, "HSE06, relaxed": 7.4}, "range_in_decades": 0.8, "H's_rate_over_D's": 2.4}}}]}, {"charge": "−1", "start": {"hydrogen_is": "H on metal", "hydrogen": [{"nearest_O_Å": 2.195, "its_metals": "Sn at 1.73 Å (5 O), Zn at 1.73 Å (5 O)", "Bader_charge_e": -0.38}]}, "search": "22 relaxations at neighbouring places, 13 NEBs and 18 saddles", "ionising": "It can give electrons to the conduction band, as it becomes a hydroxyl. In r²SCAN the lowest such way found has its top 0.48 eV over the start. That is only an upper bound, and has no rate, since the band lies well over its true edge at this k-point.", "hops": [{"hop": "H moves among the metals", "saddles_on_the_way": 1, "at_the_highest": "a rearrangement on the way", "H_moves_Å": [2.64], "film's_change": {"furthest_move": "O by 1.19 Å", "move_over_0.5_Å": "1 O", "bonds_broken": "1 Sn–O and 1 Zn–O", "bonds_made": "1 Sn–O"}, "saddle": {"its_unstable_mode_moves_most": "H", "hydrogen": [{"nearest_O_Å": 2.214, "its_metals": "Zn at 1.56 Å (3 O)", "Bader_charge_e": -0.37}], "atoms_within_3.5_Å_of_the_moving_H_xyz": "H 0.00 0.00 0.00; Zn -1.02 1.14 0.31; O 1.17 0.37 -1.85; Sn -1.24 -1.89 0.70; O -1.51 -0.02 1.90; O 0.36 -2.53 -0.75; O 1.99 1.22 1.39; Sn 2.60 0.65 -0.52; O -2.12 -1.44 -1.03; Zn 0.82 -1.43 -2.26; O 0.29 -2.24 1.84; O -2.77 1.37 -0.45; O 2.95 -1.35 -0.25; Zn 0.66 2.14 -2.43; O -0.69 3.03 1.20; O 1.94 2.62 -0.91; Zn 1.88 -2.76 0.74", "imaginary_wavenumber_cm⁻¹": 85}, "end": {"hydrogen_is": "H on metal", "hydrogen": [{"nearest_O_Å": 2.221, "its_metals": "Zn at 1.68 Å (3 O), Sn at 1.77 Å (6 O)", "Bader_charge_e": -0.4}]}, "end_over_the_start_eV": {"r²SCAN": -0.09, "HSE06": -0.17, "DD-PBE0": -0.18, "HISS": -0.3, "HSE06, relaxed": -0.18}, "barrier_eV": {"r²SCAN": 0.38, "HSE06": 0.48, "DD-PBE0": 0.48, "HISS": 0.53, "HSE06, relaxed": 0.49}, "barrier's_range_across_methods": {"eV": 0.14, "percent_of_their_mean": 30}, "zero-point_change_eV": -0.05, "rates": {"100 °C": {"prefactor_THz": 7.3, "log10_of_the_rate_per_second": {"r²SCAN": 7.7, "HSE06": 6.4, "DD-PBE0": 6.4, "HISS": 5.8, "HSE06, relaxed": 6.3}, "range_in_decades": 1.9, "H's_rate_over_D's": 1.3}, "250 °C": {"prefactor_THz": 5.6, "log10_of_the_rate_per_second": {"r²SCAN": 9.1, "HSE06": 8.2, "DD-PBE0": 8.2, "HISS": 7.7, "HSE06, relaxed": 8.1}, "range_in_decades": 1.4, "H's_rate_over_D's": 1.2}, "400 °C": {"prefactor_THz": 4.9, "log10_of_the_rate_per_second": {"r²SCAN": 9.8, "HSE06": 9.1, "DD-PBE0": 9.1, "HISS": 8.8, "HSE06, relaxed": 9.0}, "range_in_decades": 1.1, "H's_rate_over_D's": 1.1}}}, {"hop": "H moves among the metals", "saddles_on_the_way": 2, "H_moves_Å": [2.57], "film's_change": {"furthest_move": "O by 1.22 Å", "move_over_0.5_Å": "4 O, 1 Zn and 1 Sn", "bonds_broken": "2 Sn–O and 1 Zn–O", "bonds_made": "1 Sn–O and 3 Zn–O"}, "saddle": {"its_unstable_mode_moves_most": "H", "hydrogen": [{"nearest_O_Å": 2.294, "its_metals": "Sn at 1.90 Å (6 O), Zn at 2.04 Å (4 O)", "Bader_charge_e": -0.42}], "atoms_within_3.5_Å_of_the_moving_H_xyz": "H 0.00 0.00 0.00; Sn 1.48 0.80 -0.87; Zn -1.69 0.82 -0.78; O -0.23 0.69 -2.18; O 1.22 1.70 0.98; O -2.21 0.08 1.09; O 2.09 -1.17 -0.93; O -0.45 -2.34 -1.35; O -0.59 -2.36 1.29; Zn 1.06 -2.58 0.11; Sn -2.08 -1.87 0.15; Zn -0.04 -1.16 -2.84; O 0.29 0.03 3.12; O -2.69 -1.00 -1.55; O 1.18 2.70 -1.62", "imaginary_wavenumber_cm⁻¹": 91}, "end": {"hydrogen_is": "H on metal", "hydrogen": [{"nearest_O_Å": 2.297, "its_metals": "Sn at 1.81 Å (5 O), Zn at 2.05 Å (5 O)", "Bader_charge_e": -0.43}]}, "end_over_the_start_eV": {"r²SCAN": 0.6, "HSE06": 0.62, "DD-PBE0": 0.61, "HISS": 0.64, "HSE06, relaxed": 0.63}, "barrier_eV": {"r²SCAN": 0.82, "HSE06": 0.84, "DD-PBE0": 0.84, "HISS": 0.95, "HSE06, relaxed": 0.86}, "barrier's_range_across_methods": {"eV": 0.14, "percent_of_their_mean": 16}, "zero-point_change_eV": -0.07, "rates": {"100 °C": {"prefactor_THz": 23.0, "log10_of_the_rate_per_second": {"r²SCAN": 2.4, "HSE06": 2.0, "DD-PBE0": 2.0, "HISS": 0.5, "HSE06, relaxed": 1.8}, "range_in_decades": 1.8, "H's_rate_over_D's": 1.4}, "250 °C": {"prefactor_THz": 15.0, "log10_of_the_rate_per_second": {"r²SCAN": 5.3, "HSE06": 5.1, "DD-PBE0": 5.0, "HISS": 4.0, "HSE06, relaxed": 4.9}, "range_in_decades": 1.3, "H's_rate_over_D's": 1.3}, "400 °C": {"prefactor_THz": 12.0, "log10_of_the_rate_per_second": {"r²SCAN": 7.0, "HSE06": 6.8, "DD-PBE0": 6.8, "HISS": 6.0, "HSE06, relaxed": 6.6}, "range_in_decades": 1.0, "H's_rate_over_D's": 1.2}}}]}], "note_on_the_runs": "A run of rough relaxations has up to four, with the time of all and the steps of the longest.", "run_times": ["rough r²SCAN relaxations of a search, in our DFT code, 11 runs (153 atoms): 101 to 782 s each on 4 vCPUs (AMD EPYC, AMD EPYC 9755).", "rough r²SCAN bands, with their saddles and descents, in our DFT code, 31 runs (153 atoms): 239 to 4,844 s each on 4 vCPUs (AMD EPYC, AMD EPYC 9755, Intel Xeon).", "r²SCAN saddle search and single point, in our DFT code, 6 runs (153 atoms): 221 to 313 s each on 8 vCPUs (AMD EPYC 9755).", "single points in HSE06, DD-PBE0, HISS, with the search for lower states, in our DFT code, 10 runs (153 atoms): 35 to 36 s each on one H100.", "HSE06 saddle search and single point, in our DFT code, 5 runs (153 atoms): 26 to 30 s each on one H100.", "r²SCAN relaxation and single point, in our DFT code, 5 runs (153 atoms): 170 to 263 s each on 8 vCPUs (AMD EPYC 9755).", "HSE06 relaxation and single point, in our DFT code, 5 runs (153 atoms): 21 to 25 s each on one H100.", "the whole cell's rough r²SCAN force constants, by finite differences, in our DFT code, 8 runs (153 atoms): 133 to 166 s each on one H100.", "single points in r²SCAN, HSE06, DD-PBE0, HISS, with the search for lower states, in our DFT code, 2 runs (153 atoms): 36 to 37 s each on one H100."]}